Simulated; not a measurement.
{"formula": "CaPdIn2", "space_group": "Cmcm", "property": "optical response and colour of a metal", "method": {"name": "r²SCAN", "program": "dft", "known_error": "In our tests on 21 metals, its reflectance near 633 nm missed the measured one by 4 percentage points in the median, but by 19 to 28 in copper, TiN and AuAl₂, and in an earlier test by 38 in VN."}, "notes": ["The spectrum is that of independent particles, without local fields or spin–orbit coupling. The free electrons' damping isn't calculated, but taken as 0.1 eV. The transitions between bands are smeared by 0.1 eV, and their lifetimes, which would smooth peaks and dips, are left out.", "A reflectance is a flat surface's at normal incidence, and the colour is that of its mirror reflection in daylight. They and ε are means over polarisations. The film is free-standing and has that mean ε, and the sunlight is AM1.5G. The sphere is far smaller than the wavelength, and a value for a range is a mean over photon energy. The dip is the lowest clear local minimum from 390 to 750 nm, and its place is only rough.", "The lowest plasmon is taken as the first energy at which ε₁ rises through zero with an ε₂ under 2, or under 5 if that zero is sharp. The strongest peak of energy loss can lie far higher. Over 8 eV ε₁ often grazes zero, so the plasmon can be many eV wide, and another zero could have counted. Its energy hasn't been tested against measurement."], "values": {"unscreened_plasma_energy_of_free_electrons_eV": 4.86, "least_unscreened_plasma_energy_over_polarisations_eV": 4.16, "polarisation_of_plasmon_and_onset": "along c", "lowest_plasmon_eV": 11.78, "interband_onset_eV": null, "reflectance_percent": {"450 nm": 53, "550 nm": 51, "633 nm": 54, "650 nm": 55}, "permittivity_at_633_nm": {"ε1": -3.3, "ε2": 15}, "dip_in_reflectance": {"wavelength_nm": 570, "reflectance_percent": 50}, "interband_ε2": {"0.5 eV": 35, "0.75 eV": 33, "1 eV": 27, "1.25 eV": 26, "1.5 eV": 20, "2 eV": 14, "3 eV": 12, "5 eV": 4.4}, "plasmonic_quality_−ε1/ε2_at_633_nm": 0.23, "colour_CIELAB": {"L*": 77, "a*": 0, "b*": -1, "C*": 1}, "sunlight_absorbed_by_an_opaque_piece_percent": 39, "daylight_through_a_10_nm_film_percent": 28, "width_of_hyperbolic_range_eV": 0.0, "absorption_of_a_small_sphere_in_water_um2_per_um3": {"400 to 700 nm": 18, "700 to 1350 nm": 6.0}, "mean_interband_ε2_from_800_to_2500_nm": 28}, "structure": {"cell": {"a": 4.471, "b": 10.431, "c": 7.8}, "sites": [["Ca", "4c", 0, 0.0658, 0.25], ["Pd", "4c", 0, 0.7836, 0.25], ["In", "8f", 0, 0.3547, 0.0531]], "relaxed_in": "r²SCAN", "starting_structure": "a calculated one from the Materials Project"}, "ground_state": {"method": "r²SCAN", "program": "dft", "energy_above_hull_meV_per_atom": 0, "magnetic_order": "none"}, "notes_on_the_results": {"notes": ["The free electrons' plasma energy is 4.86 eV (4.8 along a, 4.2 along b and 5.5 along c). The plasmon is given for light polarised along c, where the crystal conducts best. That polarisation's ε₁ first rises through zero at 2.59 eV, but with an ε₂ of 12 that is too damped to count as a plasmon. The lowest zero that is sharp, or has little loss, is the plasmon at 11.78 eV.", "For light polarised along c, the ε₂ of the transitions between bands is already over 1 at 0.3 eV, the lowest energy that is looked at, so no onset is given. A clear window, in which it stays under 1 just above the plasmon, is looked for only where the plasmon lies under 5 eV.", "At 633 nm, by axis, ε is −1.2 + 12i along a, −3.2 + 21i along b and −5.5 + 12i along c. Depending on the polarisation, it reflects 47% along a, 57% along b and 57% along c, a contrast of 10 points.", "The absorption of a small sphere of it in water has no strong, clear peak between 0.5 and 5 eV, but rises to 105 μm² per μm³ by 5 eV. The sphere's plasmon needs ε₁ near −3.5 and a small ε₂.", "From 2.60 eV to 3.08 eV, ε₁ is negative for one polarisation and positive for another, and that is the widest of several such stretches. But to count as hyperbolic it has to be larger in size than ε₂ in both, and no such range is 0.05 eV wide. Within that stretch it comes nearest at 2.84 eV, where ε is −3.3 + 12i along a, −8.1 + 14i along b and 0.98 + 13i along c."]}, "run_times": {"this_property": ["r²SCAN single point with independent-particle optics (8 atoms, 400 k-points, 72 empty bands): 17 min on 4 vCPUs (AMD EPYC)."]}}